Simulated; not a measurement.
{"formula": "Ba4Si23", "space_group": "Pm-3n", "property": "relaxed structure and formation energy", "method": {"name": "r²SCAN", "program": "dft", "known_error": "On alloys and other crystals with few anions or none in our tests, it missed measured formation enthalpies by 0.05 eV per atom and volumes by 1.5% on average. Its competing phases and elements may have used one too. Put on one zero, their energies agreed within 0.13 meV per atom in nine of ten, but about one magnetic run in fifty ended in another state."}, "notes": ["A learned potential took the relaxation's first steps, and DFT finished it. No distortion of lower symmetry was looked for, except any that an order of spins or orbitals brings, so the crystal may be unstable against one.", "The hull is built from a list of measured and predicted phases of these elements, in the same method. Most of those were relaxed by a learned potential and then loosely by DFT, which in a few left the potential's cell as it was.", "The states at the Fermi level are averaged over about 0.1 eV.", "A label such as Ba1 counts that element's sites, in the structure's order.", "The measured crystal that matches it was made under high pressure, and may be only metastable at normal pressure.", "The formation energy is relative to bcc Ba and diamond Si.", "Our list of phases has no other structure of this formula, so none was compared."], "values": {"formation_energy_eV_per_atom": -0.131, "energy_above_hull_meV_per_atom": 71, "cohesive_energy_eV_per_atom": 4.41, "band_gap_eV": 0.0, "states_at_fermi_level_per_eV_per_atom": 0.58, "unenhanced_sommerfeld_coefficient_mJ_per_K2_per_mol_of_atoms": 1.37, "density_g_per_cm3": 3.58, "volume_Å3_per_atom": 20.56, "magnetic_order": "none", "dimensions_of_bonding": 3, "is_polar": false, "nearest_neighbours_Å": {"Si–Si": 2.32, "Ba–Si": 3.32}, "neighbours": {"Ba1": "20 Si (8 at 3.32 and 12 at 3.41 Å)", "Ba2": "24 Si at 3.51 to 3.97 Å", "Si1": "4 Si at 2.41 Å and 4 Ba at 3.66 Å", "Si2": "4 Si (1 at 2.32 and 3 at 2.39 Å) and 4 Ba (1 at 3.32 and 3 at 3.84 Å) [12 more Si at 3.83 to 3.92 Å]", "Si3": "4 Si (2 at 2.39, 1 at 2.41 and 1 at 2.51 Å) and 4 Ba (1 at 3.41, 2 at 3.51 and 1 at 3.97 Å) [10 more Si at 3.83 to 3.92 Å]"}, "lowest_mixture_of_other_formulas": [{"formula": "Si", "share_of_atoms": 0.556}, {"formula": "BaSi2", "space_group": "Pnma", "share_of_atoms": 0.444, "formation_energy_eV_per_atom": -0.456, "structure_is_from": "the Materials Project"}], "energy_above_that_mixture_meV_per_atom": 71}, "measured": ["Measured at an unlisted temperature: a = 10.328 Å (Yamanaka et al., Inorganic Chemistry 39, 56, 2000; COD 4343591). That crystal was made under high pressure. The relaxed volume is 0.8% larger. In the measured cell, the relaxed fractional coordinates put every atom within 0.02 Å of its measured place.", "The measured superconducting critical temperature is 8.1 K, from the specific heat, on a polycrystal (Lortz et al., arXiv:0804.0535, 2008).", "The measured Sommerfeld coefficient is 61.85 mJ/K² per mole of formula units, from 1.5 to 5 K, from the normal-state specific heat, on a polycrystal (Lortz et al., arXiv:0804.0535, 2008).", "Measured: Sommerfeld coefficient 2.29 mJ/(K² mol of atoms) (from 1.5 to 5 K, from the normal-state specific heat, on a polycrystal).", "Measured: band gap 0 eV (clathrate, a metal, no gap)."], "structure": {"cell": {"a": 10.354}, "sites": [["Ba", "2a", 0, 0, 0], ["Ba", "6c", 0.25, 0, 0.5], ["Si", "6d", 0.25, 0.5, 0], ["Si", "16i", 0.1854, 0.1854, 0.1854], ["Si", "24k", 0, 0.1211, 0.3065]], "relaxed_in": "r²SCAN", "before_relaxation": {"source": "a measured one from the Crystallography Open Database", "space_group": "Pm-3n", "cell": {"a": 10.328}, "sites": [["Ba", "2a", 0, 0, 0], ["Ba", "6c", 0.25, 0, 0.5], ["Si", "6d", 0.25, 0.5, 0], ["Si", "16i", 0.1864, 0.1864, 0.1864], ["Si", "24k", 0, 0.1199, 0.3055]]}}, "notes_on_the_results": {"notes": ["The relaxed crystal is itself among the listed phases, one from the Materials Project, and the Materials Project or the COD lists a sample in its space group.", "No moments survive from a start with parallel spins."]}, "run_times": {"relaxation_and_ground_state": ["The learned potential PET-MAD, first guess at the structure, which DFT may not use (54 atoms): 13 s on 4 vCPUs (Intel Xeon).", "r²SCAN single point, 4 runs (54 atoms): from 10 s (32 k-points, light settings) to 15 s (32 k-points, spin-polarised, light settings) on 16 vCPUs (AMD EPYC), summing to 53 s.", "r²SCAN relaxation (54 atoms, 54 k-points, 4 steps): 17 s on 16 vCPUs (AMD EPYC).", "r²SCAN single point with band energies, 2 runs (54 atoms, 54 k-points, bands at 19 k-points): 22 to 24 s each on 16 vCPUs (AMD EPYC).", "Together these used 32 vCPU-minutes."]}}